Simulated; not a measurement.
{"formula": "Cs2InCrF6", "space_group": "Fm-3m", "property": "electric field gradients and quadrupole couplings", "method": {"name": "r²SCAN+U (U = 1 eV on Cr)", "program": "dft", "known_error": "In our tests on 74 crystals, none a known magnet or with a U, 83 quadrupole couplings lay typically 10% from the measured ones, but small ones can be far off, and in four salts with nearly degenerate d orbitals Fe's Mössbauer splittings were mostly 1.6 to 3 times too large."}, "notes": ["The gradients are for atoms at rest. Vzz is the tensor's principal value of largest size. A coupling is the size of eQVzz/h, for the isotope's tabulated quadrupole moment Q (Stone, IAEA, INDC(NDS)-0833, 2021).", "Spin–orbit coupling is left out, which can move the gradients at and beside In. In our tests it moved some heavy elements' by next to nothing, and Bi's in Bi₂Se₃ by over half.", "The gradients are those of the magnetic state, whose order, uneven filling of the orbitals or slight distortion can give a site a gradient or an asymmetry that the structure's symmetry forbids. Where it makes a site's atoms differ, the largest is given. An NQR line leaves out the hyperfine field of that order, which would split it.", "The remaining notes are on the crystal's structure and ground state.", "In our tests on five chlorides and bromides, the gap in r²SCAN with a U was up to 1.5 eV too narrow. We have tested no fluoride, whose gap may be several eV too narrow.", "r²SCAN+U can choose the wrong magnetic order, or give one to a crystal that really has none."], "values": {"sites": {"Cs": {"Vzz_1e21_V_per_m2": 0.0}, "In": {"Vzz_1e21_V_per_m2": -0.009, "asymmetry": 0.0, "isotope": "115In", "quadrupole_coupling_size_MHz": 0.164, "highest_NQR_line_MHz": 0.027}, "Cr": {"Vzz_1e21_V_per_m2": 0.0}, "F": {"Vzz_1e21_V_per_m2": 8.28, "asymmetry": 0.0, "Vzz_axis": "along ⟨100⟩ (towards a neighbouring Cr)"}}}, "structure": {"cell": {"a": 9.116}, "sites": [["Cs", "8c", 0.25, 0.25, 0.25], ["In", "4a", 0, 0, 0], ["Cr", "4b", 0.5, 0.5, 0.5], ["F", "24e", 0.2886, 0, 0]], "relaxed_in": "r²SCAN+U (U = 1 eV on Cr)", "starting_structure": "a calculated one from the Alexandria database"}, "ground_state": {"method": "r²SCAN+U", "program": "dft", "energy_above_hull_meV_per_atom": 25, "magnetic_order": "antiferromagnetic"}, "notes_on_the_results": {"notes": ["Among the atoms of F, Vzz lies along 3 different directions.", "By Löwdin's projections, F's p orbital along the axis of Vzz holds 1.79 electrons, and the two across it 1.91 each on average. These counts move charge from anions to cations, so they compare only between sites with like neighbours, and to about 0.03 electron. In our tests an imbalance of under 0.2 electron followed the gradient poorly."]}, "run_times": {"this_property": ["r²SCAN+U single point with electric field gradients (20 atoms, 108 k-points, spin-polarised): 9 s on 16 vCPUs (Intel Xeon).", "r²SCAN+U single point (20 atoms, 108 k-points, spin-polarised): 24 s on 16 vCPUs (Intel Xeon).", "Together these used 8.8 vCPU-minutes."]}}